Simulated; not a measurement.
{"conductor": "CoSi (B20)", "space_group": "P2_13 (198)", "shape": "a free-standing (110) film with both faces ending in Si that, as cut, lies 0.58 Å above the next layer, of Co and Si", "atoms_in_the_bare_cut's_repeat": "Co16Si16", "nominal_thickness_nm_at_r²SCAN's_lattice": 1.24, "series": ["The (110) films of CoSi (B20) with both faces ending in Si that, as cut, lies 0.58 Å above the next layer, of Co and Si", "Conductors' bare films of about 1.15 nm in thickness"], "about": "The ballistic conductance counts the channels that are open along the current, with the atoms at rest. It's the most that this perfect periodic structure could pass, with ideal contacts, and isn't a resistivity: a real line conducts far less once it's longer than a mean free path, and roughness can scatter its surface's states most.", "method": "Plane-wave PAW DFT in VASP, in r²SCAN, PBEsol and RPBE, at 450 eV, with the datasets Si and Co, about 15 Å of vacuum and no dipole correction. The structure is r²SCAN's, and in PBEsol and RPBE it's scaled evenly to that method's own bulk volume, without being relaxed again. The self-consistent run, which gives the work function, has a Gaussian smearing of 0.06 eV, and k-points that span 60 Å or more. In its fixed potential we took the bands and their slopes at 140 k-points in r²SCAN. Our own script then continued each level linearly across its cell of that mesh, found the chemical potential at 300 K, and averaged the number of open channels over the electrons' energies. The bulk's values are calculated likewise, along the same direction. The nominal thickness is that of a layer that holds the conductor's atoms at the bulk's mean volume for an atom. The excess energy is at 0 K, over as much of the bulk crystal as its atoms make. 1 fΩ m² is 10⁻¹⁵ Ω m², and one quantum is 77.5 µS.", "structure_found_by": "It's a flat cut through the crystal. It keeps r²SCAN's bulk lattice along its plane, in the shortest repeat. PBEsol relaxed all its atoms, both as cut and from a shaken start with no symmetry. The shaken one ended no lower, to within 9 meV, so r²SCAN then relaxed the other. Longer repeats and other packings weren't searched, so it needn't be the lowest form, and a real film might reconstruct or break up. r²SCAN's relaxation has 0.1 eV of smearing, and k-points that span 40 Å or more. With those it also tried a start with parallel moments and one with mixed signs. The cell is 0.237 eV lower with moments, so it was relaxed again with them, and the other methods start from those. Each method's final run also started from larger moments, whose state is taken, with no further relaxation, if it's over 3 meV lower. Another magnetic order may be lower still.", "tests": "Our sums gave free electrons' exact conductance within 1% in one, two and three dimensions, but they can miscount at a node or a small gap, usually upwards, unless the mesh there is very fine. Several metals' bulk conductances are within about 1% of those that a second code, our DFT code, gave by another method, and CoSi's and CuAl2's within 3%. A finer mesh moved most tested bulks' by at most about 1%. In seven films, of Cu, Ru, Mo, NiAl, MoP, CoSi and NbAs, a cutoff of 600 eV, 5 Å more vacuum, denser k-points or a finer mesh for the bands moved r²SCAN's conductance by at most 1.1%, its excess energy by 0.4% and its work function by 0.03 eV (0.7%). ", "lab_check": "The conductance hasn't been checked against measurements. The work functions missed our check, on 24 clean faces of ten elements, in films of 1.5 nm or more, against Derry, Kern and Worth's recommended values (as arXiv:1902.07811 quotes them). On average r²SCAN's were 0.28 eV (5.9%) off, PBEsol's 0.20 eV (4.2%) and RPBE's 0.41 eV (8.7%), mostly too low, where our mark was 5%. Their changes between faces were 38 to 43% off, against a mark of 35%, though about 89% had the right sign.", "doubts": ["Some of these results are doubtful; see the notes after them."], "results": {"r²SCAN": {"ballistic_conductance_along": {"[001]": {"in_quanta_of_2e2_over_h_per_nm_of_width": 2.5, "per_area_of_the_cross_section_per_fOhm_m2": 0.156, "the_bulk's_per_fOhm_m2": 0.0657, "over_the_bulk's": 2.38, "quanta_with_the_chemical_potential_shifted_by_eV": {"-0.2": 3.47, "-0.1": 3.01, "+0.1": 2.47, "+0.2": 3.82}, "percent_in_the_up_spin": 58, "conductivity_over_the_bulk's_if_all_states_had_one_lifetime": 2.8}, "[1-10]": {"in_quanta_of_2e2_over_h_per_nm_of_width": 2.1, "per_area_of_the_cross_section_per_fOhm_m2": 0.132, "the_bulk's_per_fOhm_m2": 0.0659, "over_the_bulk's": 2.0, "quanta_with_the_chemical_potential_shifted_by_eV": {"-0.2": 3.72, "-0.1": 2.75, "+0.1": 2.21, "+0.2": 3.04}, "percent_in_the_up_spin": 62, "conductivity_over_the_bulk's_if_all_states_had_one_lifetime": 2.25}}, "density_of_states_at_the_chemical_potential_per_eV_and_atom_of_the_conductor": 0.292, "the_bulk's_density_of_states": 0.141, "work_function_eV": 5.05, "excess_energy_eV_per_atom": 0.222, "excess_energy_per_nominal_surface_J_m2": 2.09, "moments_in_the_atoms'_spheres_muB": {"least": -0.06, "most": 1.03, "sum": 5.06}}, "PBEsol": {"lengths_scaled_by": 1.0007, "ballistic_conductance_along": {"[001]": {"in_quanta_of_2e2_over_h_per_nm_of_width": 4.68, "per_area_of_the_cross_section_per_fOhm_m2": 0.292, "the_bulk's_per_fOhm_m2": 0.0757, "over_the_bulk's": 3.86, "quanta_with_the_chemical_potential_shifted_by_eV": {"-0.2": 4.59, "-0.1": 4.62, "+0.1": 4.44, "+0.2": 3.53}, "percent_in_the_up_spin": 59, "conductivity_over_the_bulk's_if_all_states_had_one_lifetime": 3.14}, "[1-10]": {"in_quanta_of_2e2_over_h_per_nm_of_width": 4.32, "per_area_of_the_cross_section_per_fOhm_m2": 0.27, "the_bulk's_per_fOhm_m2": 0.0761, "over_the_bulk's": 3.55, "quanta_with_the_chemical_potential_shifted_by_eV": {"-0.2": 4.07, "-0.1": 4.41, "+0.1": 4.42, "+0.2": 3.61}, "percent_in_the_up_spin": 61, "conductivity_over_the_bulk's_if_all_states_had_one_lifetime": 2.81}}, "density_of_states_at_the_chemical_potential_per_eV_and_atom_of_the_conductor": 0.592, "the_bulk's_density_of_states": 0.159, "work_function_eV": 5.03, "excess_energy_eV_per_atom": 0.254, "excess_energy_per_nominal_surface_J_m2": 2.4, "moments_in_the_atoms'_spheres_muB": {"least": 0.0, "most": 0.26, "sum": 1.34}}, "RPBE": {"lengths_scaled_by": 1.0161, "ballistic_conductance_along": {"[001]": {"in_quanta_of_2e2_over_h_per_nm_of_width": 4.24, "per_area_of_the_cross_section_per_fOhm_m2": 0.261, "the_bulk's_per_fOhm_m2": 0.0754, "over_the_bulk's": 3.46, "quanta_with_the_chemical_potential_shifted_by_eV": {"-0.2": 4.01, "-0.1": 4.48, "+0.1": 3.64, "+0.2": 3.76}, "percent_in_the_up_spin": 59, "conductivity_over_the_bulk's_if_all_states_had_one_lifetime": 2.86}, "[1-10]": {"in_quanta_of_2e2_over_h_per_nm_of_width": 3.59, "per_area_of_the_cross_section_per_fOhm_m2": 0.221, "the_bulk's_per_fOhm_m2": 0.0755, "over_the_bulk's": 2.92, "quanta_with_the_chemical_potential_shifted_by_eV": {"-0.2": 4.27, "-0.1": 4.08, "+0.1": 3.28, "+0.2": 3.76}, "percent_in_the_up_spin": 63, "conductivity_over_the_bulk's_if_all_states_had_one_lifetime": 2.18}}, "density_of_states_at_the_chemical_potential_per_eV_and_atom_of_the_conductor": 0.601, "the_bulk's_density_of_states": 0.172, "work_function_eV": 4.9, "excess_energy_eV_per_atom": 0.2, "excess_energy_per_nominal_surface_J_m2": 1.82, "moments_in_the_atoms'_spheres_muB": {"least": -0.01, "most": 0.48, "sum": 2.46}}, "PBEsol+SOC": {"no_result": "It's magnetic in PBEsol, and we added spin–orbit coupling only where there are no moments."}}, "agreement_on_the_conductance_per_area": {"[001]": {"range_across_methods_as_percent_of_their_mean": 58, "it_is": "above the bulk's in every method"}, "[1-10]": {"range_across_methods_as_percent_of_their_mean": 67, "it_is": "above the bulk's in every method"}}, "inside_the_film": {"about": "In r²SCAN. The shares of the conductance along [001] weigh each state by its projections on the atoms' spheres, which favour d orbitals.", "layers": 24, "spacings_of_the_top_layers_in_the_bulk_and_here_A": [[0.58, 0.59], [0.647, 0.639], [0.256, 0.182]], "percent_of_the_conductance_by_layer_from_the_top": [["Si", 1.4], ["CoSi", 7.8], ["Co", 4.6], ["Co", 4.1], ["CoSi", 4.4], ["Si", 0.5], ["Si", 0.3], ["CoSi", 6.0], ["Co", 6.6], ["Co", 6.7], ["CoSi", 7.4], ["Si", 0.3], ["Si", 0.3], ["CoSi", 7.4], ["Co", 6.7], ["Co", 6.6], ["CoSi", 6.0], ["Si", 0.3], ["Si", 0.5], ["CoSi", 4.4], ["Co", 4.1], ["Co", 4.6], ["CoSi", 7.8], ["Si", 1.4]]}, "structure_in_r²SCAN": {"repeat_A": [[4.3833, 0.0, 0.0], [0.0, 6.199, 0.0]], "currents'_directions": {"[001]": [1.0, 0.0, 0.0], "[1-10]": [0.0, 1.0, 0.0]}, "atoms_A": [["Si", 5.926, 4.51, 7.527], ["Si", 5.023, 2.099, 8.089], ["Co", 3.755, 3.957, 8.144], ["Co", 7.188, 1.621, 8.755], ["Co", 5.044, -0.016, 8.938], ["Si", 7.275, 5.647, 9.475], ["Co", 5.949, 3.761, 9.698], ["Si", 3.706, 3.118, 10.242], ["Si", 5.874, 1.546, 10.589], ["Si", 5.064, 5.243, 11.166], ["Co", 3.739, 0.897, 11.143], ["Co", 7.203, 4.653, 11.831], ["Co", 5.028, 3.106, 12.103], ["Si", 7.262, 2.522, 12.721], ["Co", 5.934, 0.652, 12.709], ["Si", 3.696, -0.003, 13.293], ["Si", 5.888, 4.652, 13.707], ["Si", 5.07, 2.127, 14.279], ["Co", 3.742, 3.997, 14.291], ["Co", 7.22, 1.543, 14.897], ["Co", 5.011, -0.003, 15.169], ["Si", 7.255, 5.605, 15.834], ["Co", 5.931, 3.752, 15.857], ["Si", 3.682, 3.103, 16.411], ["Si", 5.897, 1.532, 16.758], ["Si", 5.084, 5.201, 17.525], ["Co", 3.758, 0.888, 17.302], ["Co", 7.236, 4.665, 18.062], ["Co", 4.996, 3.028, 18.245], ["Si", 7.215, 2.55, 18.911], ["Co", 5.947, 0.692, 18.856], ["Si", 3.734, 0.139, 19.473]], "their_moments_muB": [-0.02, -0.02, 0.66, 1.03, 0.38, -0.02, 0.32, -0.01, -0.01, -0.01, 0.14, 0.05, 0.13, -0.01, -0.05, 0.0, 0.0, -0.01, -0.05, 0.13, 0.05, -0.01, 0.14, -0.01, -0.01, -0.02, 0.32, 0.38, 1.03, -0.02, 0.66, -0.02]}, "notes_on_the_results": {"doubts": ["It has moments in r²SCAN, unlike the bulk in these runs. r²SCAN tends to overestimate a metal's moments, so they may be too large or spurious.", "The methods differ by over half on the largest moment, which is part of their spread."]}, "run_times": ["r²SCAN relaxation of a bulk crystal, in VASP, 2 runs (8 atoms): 38 to 70 s each on 16 vCPUs (AMD EPYC).", "r²SCAN bands of a bulk crystal, in VASP (8 atoms): 986 s on 32 vCPUs (Intel Xeon).", "PBEsol relaxation of a bulk crystal, in VASP, 2 runs (8 atoms): 15 to 37 s each on 16 vCPUs (AMD EPYC).", "PBEsol bands of a bulk crystal, in VASP (8 atoms): 560 s on 32 vCPUs (AMD EPYC).", "RPBE relaxation of a bulk crystal, in VASP, 2 runs (8 atoms): 25 to 71 s each on 16 vCPUs (AMD EPYC).", "RPBE bands of a bulk crystal, in VASP (8 atoms): 476 s on 32 vCPUs (Intel Xeon).", "PBEsol bands with spin–orbit coupling of a bulk crystal, in VASP (8 atoms): 2,521 s on 32 vCPUs (AMD EPYC).", "PBEsol relaxation of a film, in VASP, 2 runs (32 atoms): 935 to 1,049 s each on 32 vCPUs (Intel Xeon).", "r²SCAN relaxation of a film, in VASP, 2 runs (32 atoms): 1,247 to 1,820 s each on 32 vCPUs (AMD EPYC).", "r²SCAN single point of a film, in VASP, 3 runs (32 atoms): 1,361 to 3,682 s each on 32 vCPUs (AMD EPYC).", "r²SCAN relaxation of a film, in VASP, which ended unfinished (32 atoms): 3,841 s on 32 vCPUs (AMD EPYC).", "r²SCAN bands of a film, in VASP (32 atoms): 11,981 s on 32 vCPUs (AMD EPYC).", "r²SCAN single point of a bulk crystal, in VASP (8 atoms): 328 s on 16 vCPUs (AMD EPYC).", "PBEsol bands of a film, in VASP (32 atoms): 4,503 s on 32 vCPUs (AMD EPYC).", "PBEsol single point of a film, in VASP (32 atoms): 1,070 s on 32 vCPUs (AMD EPYC).", "PBEsol single point of a bulk crystal, in VASP (8 atoms): 201 s on 16 vCPUs (AMD EPYC).", "RPBE bands of a film, in VASP (32 atoms): 4,716 s on 32 vCPUs (AMD EPYC).", "RPBE single point of a film, in VASP (32 atoms): 1,284 s on 32 vCPUs (AMD EPYC).", "RPBE single point of a bulk crystal, in VASP (8 atoms): 239 s on 16 vCPUs (AMD EPYC)."]}